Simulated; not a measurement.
{"formula": "NiCo2Se4", "space_group": "Fd-3m", "property": "optical response and colour of a metal", "method": {"name": "r²SCAN", "program": "dft", "known_error": "In our tests on 21 metals, its reflectance near 633 nm missed the measured one by 4 percentage points in the median, but by 19 to 28 in copper, TiN and AuAl₂, and in an earlier test by 38 in VN."}, "notes": ["The spectrum is that of independent particles, without local fields or spin–orbit coupling. The free electrons' damping isn't calculated, but taken as 0.1 eV. The transitions between bands are smeared by 0.1 eV, and their lifetimes, which would smooth peaks and dips, are left out.", "A reflectance is a flat surface's at normal incidence, and the colour is that of its mirror reflection in daylight. They and ε are means over polarisations. The film is free-standing and has that mean ε, and the sunlight is AM1.5G. The sphere is far smaller than the wavelength, and a value for a range is a mean over photon energy.", "The lowest plasmon is taken as the first energy at which ε₁ rises through zero with an ε₂ under 2, or under 5 if that zero is sharp. The strongest peak of energy loss can lie far higher. Over 8 eV ε₁ often grazes zero, so the plasmon can be many eV wide, and another zero could have counted. Its energy hasn't been tested against measurement."], "caution": "The crystal's structure or ground state is in some doubt; see the notes after the results.", "values": {"unscreened_plasma_energy_of_free_electrons_eV": 2.43, "lowest_plasmon_eV": 21.03, "interband_onset_eV": null, "reflectance_percent": {"450 nm": 47, "550 nm": 52, "633 nm": 54, "650 nm": 54}, "permittivity_at_633_nm": {"ε1": 1.2, "ε2": 21}, "interband_ε2": {"0.5 eV": 74, "0.75 eV": 28, "1 eV": 9.9, "1.25 eV": 16, "1.5 eV": 21, "2 eV": 20, "3 eV": 12, "5 eV": 5.0}, "colour_CIELAB": {"L*": 77, "a*": 1, "b*": 4, "C*": 4}, "sunlight_absorbed_by_an_opaque_piece_percent": 48, "daylight_through_a_10_nm_film_percent": 26, "absorption_of_a_small_sphere_in_water_um2_per_um3": {"400 to 700 nm": 17, "700 to 1350 nm": 6.2}, "mean_interband_ε2_from_800_to_2500_nm": 24}, "structure": {"origin_choice": 2, "cell": {"a": 9.825}, "sites": [["Ni", "8a", 0.125, 0.125, 0.125], ["Co", "16d", 0.5, 0.5, 0.5], ["Se", "32e", 0.2589, 0.2589, 0.2589]], "relaxed_in": "r²SCAN", "starting_structure": "a calculated one from the Alexandria database"}, "ground_state": {"method": "r²SCAN", "program": "dft", "energy_above_hull_meV_per_atom": 0, "magnetic_order": "none"}, "notes_on_the_results": {"notes": ["The mean ε₁ first rises through zero at 0.19 eV, but with an ε₂ of 177 that is too damped to count as a plasmon. The lowest zero that is sharp, or has little loss, is the plasmon at 21.03 eV.", "Up to 8 eV, the mean ε₂ of the transitions between bands has local peaks of 22 at 1.8 eV and 7.8 at 5.3 eV. It is already over 1 at 0.3 eV, the lowest energy that is looked at, so no onset is given. A clear window, in which it stays under 1 just above the plasmon, is looked for only where the plasmon lies under 5 eV.", "Between 0.5 and 5 eV, a small sphere of it in water absorbs with its most prominent peak at 4.21 eV, where its cross-section for each volume is 75 μm² per μm³ and ε is −1.4 + 5.1i. The sphere's plasmon needs ε₁ near −3.5 and a small ε₂.", "The remaining notes are on the crystal's structure and ground state.", "Learned potentials relaxed some other structures of this formula and put them higher, and DFT didn't calculate them, so one may still be lower."]}, "run_times": {"this_property": ["r²SCAN single point with independent-particle optics (14 atoms, 7×7×7 k-mesh, 219 bands, k·p interpolation between the k-points): 2.2 min on 4 vCPUs (Intel Xeon)."]}}